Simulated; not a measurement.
{"formula": "HfGeO4", "space_group": "I4_1/amd", "property": "refractive index and optical absorption", "method": {"name": "r²SCAN by independent particles, moved to HSE06's gap, without excitons, local fields, phonons or spin–orbit coupling", "program": "dft", "known_error": "In our tests on 54 crystals with direct gaps over 1.2 eV, it missed the refractive index measured below the gap by 3% on average, while Abbe numbers were about a quarter too high, and absorption near the edge was often only half the measured."}, "notes": ["The onsets share the error of HSE06's gap. In our tests on 19 crystals other than halides to which it gave over 6 eV, HSE06 missed the measured gap, mostly an edge of absorption, by 0.65 eV on average, and was usually too narrow.", "The remaining notes are on the crystal's structure and ground state.", "The gap in r²SCAN is typically 20 to 30% too narrow, by our tests."], "caution": "The crystal's structure or ground state is in some doubt; see the notes after the results.", "structure": {"origin_choice": 2, "cell": {"a": 6.671, "c": 6.258}, "sites": [["Hf", "4a", 0, 0.75, 0.125], ["Ge", "4b", 0, 0.25, 0.375], ["O", "16h", 0, 0.0624, 0.1814]], "relaxed_in": "r²SCAN", "starting_structure": "a calculated one from the Open Quantum Materials Database"}, "values": {"refractive_index_at_long_wavelengths": 1.92, "electronic_permittivity": 3.7, "refractive_index_at_589_nm": 1.95, "refractive_index_at_589_nm_by_polarisation": {"across c": 1.92, "along c": 2.01}, "birefringence_at_long_wavelengths": 0.088, "birefringence_at_589_nm": 0.091, "abbe_number": 52, "onset_of_direct_absorption_at_1_per_μm_eV": 6.45, "onset_above_band_gap_eV": 0.19, "onset_of_direct_absorption_at_10_per_μm_eV": 7.19, "direct_absorption_at_589_nm_per_μm": 0, "efficiency_of_an_ideal_solar_cell_0.5_μm_thick_by_direct_absorption_percent": 0.0}, "ground_state": {"method": "r²SCAN", "program": "dft", "energy_above_hull_meV_per_atom": 20, "magnetic_order": "none"}, "notes_on_the_results": {"notes": ["Every transition is moved up by 1.20 eV, which makes the least direct gap 6.26 eV, as in HSE06. That is also its band gap.", "The transition across r²SCAN's least direct gap, at Γ, is forbidden or nearly so: its Kane energy 2|p|²/m is under 0.01 eV. The first transition at that point whose mean Kane energy is 1 eV or more lies 0.16 eV higher.", "Some polarisation reaches 1 per μm at 6.43 eV, and at 6.55 eV all of them do, a spread of 0.12 eV. By axis, it is first reached at 6.43 eV across c and 6.55 eV along c.", "Up to 13 eV, the mean ε₂, smoothed, has peaks of 5.9 at 8.0 eV, 5.9 at 9.3 eV and 3.4 at 12.6 eV.", "The remaining notes are on the crystal's structure and ground state.", "The crystal lies 20 meV per atom above another structure of this formula, a measured one (COD 1001684) in space group I4_1/a."]}, "run_times": {"this_property": ["HSE06 single point (12 atoms, 32 k-points): 9 s on 16 vCPUs (AMD EPYC).", "r²SCAN single point with independent-particle optics, 2 runs (12 atoms, 5×5×5 k-mesh): 8 s (1 k-point for the optics, 32 empty bands) and 70 s (43 empty bands) on 4 vCPUs (AMD EPYC).", "Together these used 7.6 vCPU-minutes."]}}